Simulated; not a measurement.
{"formula": "Y3GaS6", "space_group": "Cmc2_1", "property": "point defect", "of": {"defect": "Ga on Y's site", "site": ["Y", "8b", 0.185, 0.4002, 0.0875]}, "method": {"name": "HSE06 supercell at one k-point, with the atoms held where r²SCAN left them after a search in PBEsol, and corrected for its size", "program": "VASP 6.6.1, with our DFT code for the band gap and the permittivities, and pydefect 0.10.1 for the correction", "known_error": "This sort of defect wasn't checked systematically, but donors' levels deeper than 0.1 eV were 0.3 eV from measured ones on average, and anion vacancies' 0.5 eV."}, "notes": ["VASP then ran HSE06 on six of the defect's structures and on the perfect cell, with the atoms held. Those are the states that were stable in r²SCAN or might become so, and the hybrid hasn't tested any other charge. The valence-band top is the perfect cell's highest level, moved by r²SCAN's step from its k-point to the true top, and the gap of 3.1 eV is HSE06's by our DFT code.", "An electron that might trap itself beside it wasn't sought. This Ga has no valence electron left to give once the defect's charge is 0, so at +2 the further holes are on the host's atoms. Only the nearest neighbours are listed, so longer bonds may be left out.", "The remaining notes are on the crystal's structure and ground state.", "The gap in r²SCAN is typically 20 to 30% too narrow, by our tests."], "caution": "Some of these results are doubtful; see the notes after them.", "structure": {"cell": {"a": 10.694, "b": 13.287, "c": 6.451}, "sites": [["Y", "4a", 0, 0.0984, 0], ["Y", "8b", 0.185, 0.4002, 0.0875], ["Ga", "4a", 0, 0.2996, 0.6251], ["S", "4a", 0, 0.2832, 0.2758], ["S", "4a", 0, 0.459, 0.7691], ["S", "8b", 0.1626, 0.03, 0.2928], ["S", "8b", 0.1647, 0.2331, 0.8025]], "relaxed_in": "r²SCAN", "starting_structure": "a calculated one from the Materials Project"}, "values": {"host_band_gap_eV": 3.1, "stable_charges": [2, 0, -2], "further_charges_may_be_stable": true, "transition_levels": [{"charges": "+2/0", "above_valence_band_eV": 1.19, "below_conduction_band_eV": 1.91}, {"charges": "0/-2", "above_valence_band_eV": 2.29, "below_conduction_band_eV": 0.8}]}, "ground_state": {"method": "r²SCAN", "program": "our DFT code", "energy_above_hull_meV_per_atom": 0, "magnetic_order": "none"}, "notes_on_the_results": {"notes": ["Charges from +2 to −2 were calculated, in a supercell of 60 atoms whose images lie 10.7 Å apart. There, at one mean-value k-point, away from Γ, VASP relaxed 19 defect structures with PBEsol, and then, with r²SCAN, the best at each charge that the defect held. A relaxation stops, often at its first step in the second functional, once it is predicted to gain under 4 meV more in the first or 8 meV in the second, and that gain is counted. One that runs out of steps may have up to 50 meV left. The size correction (after Kumagai and Oba) uses a static permittivity of 12.3 to 13.3 by axis. Of two sites it is on the one that is lowest at a charge of 0, by 0.47 eV in PBEsol. Its other charges were started only there, and on another site its levels may differ.", "As the Fermi level rises through the gap, the defect's charge goes from +2 to 0, then −2. (+2/0) lies 1.19 eV above the valence-band top and 1.91 eV below the conduction-band bottom. It takes more than one electron at once (negative U), and there the charge +1 lies 0.50 eV higher. (0/−2) lies 2.29 eV above the valence-band top and 0.80 eV below the conduction-band bottom. It takes more than one electron at once, but there the charge −1 lies 0.02 eV higher, so near that a negative U isn't shown.", "Counting from the valence-band top, the study from r²SCAN's energies, in the same gap, has (+2/0) at 1.12 eV; (0/−1) at 2.27 eV; (−1/−2) at 2.34 eV.", "At a charge of 0, it has 5 S at 2.31 to 2.65 Å, where Y had 7 S at 2.67 to 2.96 Å (of which 2 S are now 3.56 to 3.76 Å away), and lies 0.6 Å off the site. At a charge of −2, it has 7 S at 2.69 to 3.25 Å, where Y had 7 S at 2.67 to 2.96 Å. At a charge of +2, it has 4 S at 2.26 to 2.30 Å, where Y had 7 S at 2.67 to 2.96 Å (of which 3 S are now 3.38 to 3.84 Å away), and lies 1.0 Å off the site, and one S atom has moved 1.5 Å towards the defect's site, and two S have formed a bond of 2.07 Å.", "HSE06 often makes so wide a gap too narrow, by a few tenths of an eV or, in the widest, by over 2 eV, so levels may lie further from one edge or both than is given, and one just inside the true gap may be missed."]}, "run_times": {"this_property": ["Our DFT code, r²SCAN single point (20 atoms, 24 k-points): 18 s on 4 vCPUs (AMD EPYC).", "Our DFT code, HSE06 single point with band energies (20 atoms, 36 k-points, bands at 3 k-points): 2.4 min on 32 vCPUs (AMD EPYC).", "Our DFT code, r²SCAN single point with band energies (20 atoms, 54 k-points, bands at 4 k-points): 39 s on 4 vCPUs (AMD EPYC).", "Our DFT code, r²SCAN DFPT Γ-point phonons, permittivity and Born charges with their ground state (20 atoms, 48 k-points, further k-points of its own for the field's response): 91 s on 16 vCPUs (AMD EPYC).", "pydefect, finite-size charge corrections, 31 runs: 2 to 7 s each on 4 vCPUs, summing to 87 s.", "Its runs, timed or not, include those on the perfect crystal, and the semilocal search for the defect's structures."]}}